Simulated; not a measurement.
{"material": "amorphous SiO₂/largely crystalline HfO₂ with an oxide layer of 50% B and 50% Lu", "family": "dipole layers between amorphous silica and largely crystalline hafnia", "design": {"dopant": "B", "codopant": "Lu", "share": 50}, "added_cations_1e14_per_cm2": {"B": 3.63, "Lu": 3.63}, "method": "Learned potentials made this structure. NEP89 quenched the two films, and PET-MAD relaxed them, and then, with every mass set to 25 u, melted the middle of the stack at 5000 K, held it at 3200 K for 4.5 ps, cooled it to 1400 K in 9 ps and then to 100 K, and relaxed it. r²SCAN at 500 eV (PAW, Γ point, dipole correction) then relaxed it for up to 12 steps, towards 0.12 eV/Å. Atoms tagged 0 stayed where the potentials put them, and those tagged 2 moved as one body. The undoped stacks' and crystalline oxides' values were calculated beforehand in the DFT code, with the same PAW files. A threshold shift is the vacuum step of a blank, which is the same stack with a layer of HfO₂, less this stack's.", "check_against_measurements": "This method missed its check: for six elements, differences between mean shifts were 0.32 V off, where 0.25 was allowed and predicting no change gives 0.44. That supports a large change's direction, and not its size. The other quantities are unchecked. No measured shift was compared for B. No measured shift was compared for Lu.", "limits": "There is no silicon channel, gate metal or fixed charge, and the layer was put at the interface by hand. The potentials have no explicit long-range electrostatics. PET-MAD's energies favour large dipoles more than r²SCAN's do, so it probably exaggerates differences between layers. The slab's free faces can set its gap. The melt's height is fixed by an assumed volume for each oxide, which the added thickness mostly repeats.", "note": "This is one small glass. Its step scatters from glass to glass by 0.6 to 1.2 V, depending on the layer, so only the mean of many is a prediction. A state's shares are as the DFT code divides it among the atoms, and another division would give other shares.", "zero_of_the_shifts": "The blank only adds HfO₂ to HfO₂, which should shift nothing, yet its vacuum step lies 0.26 ± 0.05 V from that of the stack with no layer, for an unknown cause. So the zero of these shifts is unsure by about that much, and those from the blank were mostly more negative than the measured ones. This layer's mean shift is negative from the blank and positive from the stack with no layer, so the calculation doesn't show which way it moves a threshold.", "threshold_shift_of_all_cells_V": {"mean": -0.141, "standard_error": 0.079, "cells": 125, "mean_from_the_stack_with_no_layer": 0.133}, "r2SCAN": {"vacuum_step_hafnia_less_silica_eV": -0.26, "slab_gap_eV": 4.221, "highest_filled_state_shares": {"Si": 0.0, "O": 0.95, "Hf": 0.04, "B": 0.0, "Lu": 0.0}, "lowest_empty_state_shares": {"Si": 0.18, "O": 0.6, "Hf": 0.1, "B": 0.01, "Lu": 0.12}, "threshold_shift_V": -1.007, "largest_force_left_eV_per_angstrom": 0.111, "dopants": {"B": {"effective_coordination_number": 2.95, "oxygen_bond_angstrom": 1.366, "share_of_its_oxygens_on_Si": 0.42, "share_of_its_oxygens_on_Hf": 0.58}, "Lu": {"effective_coordination_number": 5.28, "oxygen_bond_angstrom": 2.221, "share_of_its_oxygens_on_Si": 0.36, "share_of_its_oxygens_on_Hf": 0.64}}, "Si_O_Si_bridges": 41, "oxygens_on_one_Si": 14, "O_O_bonds": 0}, "structure_from_the_learned_potentials": {"cell_angstrom": [10.5, 10.5, 29.0], "elements": "Si O Si O O O O O O Si O O Si O O O Si O O O Si O O O Si O O O O O Si O Si Si Si Si Si Si O O O O O Si Si O O O Si O O Si O Si Si O O Si O Si O O O O Si O O O O O Si O O O O Hf O O O O Hf O O Hf O Hf Hf O O O O O Hf O Hf O Hf O Hf Hf Hf O Hf O Hf O Hf O Hf O O Hf O O Hf O Hf O O O O O O Hf Hf Hf Hf O O O O Hf O O O O O O O O O Hf O O B O O O O B Lu Lu O O O O B O Lu B O O O Lu", "tags": "11010110011110111000000011111010111100011100100100101001100110111001000112222112122212121111211211121212221122211211221112111221122222221111221211111111111111111111", "positions_angstrom": [[9.345, 5.888, 14.469], [8.38, 1.621, 13.011], [9.562, 9.841, 6.646], [7.966, 9.843, 14.597], [8.583, 8.67, 6.037], [9.986, 3.189, 11.663], [1.813, 2.126, 12.487], [3.155, 3.699, 8.201], [9.185, 4.072, 5.941], [4.303, 6.566, 13.561], [0.942, 9.109, 10.409], [10.114, 0.634, 11.318], [7.438, 8.256, 9.884], [2.905, 9.26, 7.933], [3.474, 8.414, 10.345], [5.772, 3.376, 9.931], [2.51, 9.48, 9.568], [1.441, 1.63, 7.636], [7.373, 2.01, 6.12], [2.531, 6.176, 7.65], [7.741, 3.559, 6.572], [5.068, 5.57, 7.93], [2.299, 7.861, 5.71], [6.284, 1.317, 8.392], [9.976, 9.528, 11.035], [1.301, 2.798, 9.89], [8.685, 9.274, 10.128], [3.289, 5.34, 13.223], [2.778, 0.376, 10.256], [8.574, 0.166, 7.662], [4.684, 8.649, 11.408], [7.752, 3.458, 8.227], [8.59, 0.461, 15.669], [6.951, 2.521, 9.273], [5.157, 4.503, 10.866], [9.052, 1.879, 11.579], [7.122, 0.737, 7.135], [2.515, 6.272, 6.033], [0.587, 4.054, 7.656], [10.173, 0.355, 15.504], [4.128, 3.72, 11.909], [4.0, 5.396, 10.078], [2.121, 0.061, 5.732], [1.067, 1.28, 6.067], [7.541, 6.331, 12.067], [4.037, 5.784, 5.556], [10.129, 0.573, 5.733], [9.689, 8.931, 12.561], [3.575, 5.255, 8.485], [0.416, 9.106, 7.157], [6.341, 5.242, 11.713], [7.108, 8.424, 6.736], [8.766, 5.66, 12.906], [5.492, 5.781, 6.37], [1.964, 9.177, 6.607], [6.064, 8.858, 10.55], [4.778, 7.241, 12.19], [1.657, 3.068, 8.372], [7.347, 8.009, 8.296], [1.093, 3.108, 11.448], [7.895, 6.855, 10.568], [6.373, 9.893, 6.577], [3.254, 7.555, 14.29], [1.779, 4.565, 11.668], [8.497, 8.603, 13.667], [0.985, 2.749, 5.358], [1.237, 5.369, 5.485], [7.953, 1.966, 10.41], [6.233, 7.219, 6.104], [6.572, 4.59, 6.044], [0.334, 4.105, 6.055], [7.296, 7.8, 12.869], [7.973, 7.935, 17.43], [2.237, 8.175, 21.821], [0.474, 3.241, 23.636], [3.986, 7.061, 22.108], [5.732, 5.655, 21.622], [0.718, 7.175, 19.867], [3.882, 4.453, 19.232], [7.49, 0.434, 23.573], [5.829, 5.64, 19.605], [3.982, 3.245, 23.635], [0.48, 0.432, 23.579], [3.98, 1.81, 22.11], [8.39, 5.112, 15.482], [0.486, 7.058, 22.115], [9.27, 0.79, 19.232], [7.478, 3.244, 23.632], [8.609, 9.228, 19.219], [7.42, 6.683, 20.017], [3.435, 5.302, 15.593], [0.42, 1.55, 20.027], [9.228, 4.394, 23.21], [5.726, 1.759, 17.917], [5.539, 0.553, 19.479], [2.224, 0.398, 21.625], [9.202, 4.599, 19.482], [5.925, 4.064, 16.339], [4.464, 8.187, 17.977], [2.228, 4.393, 23.21], [2.103, 5.58, 19.574], [5.73, 2.926, 21.815], [7.259, 2.763, 17.367], [3.978, 5.685, 23.576], [0.476, 1.808, 22.108], [3.992, 8.493, 23.636], [1.222, 9.949, 16.344], [8.232, 0.616, 17.254], [5.731, 4.395, 23.204], [7.486, 8.494, 23.634], [5.736, 8.178, 21.813], [4.108, 9.398, 14.863], [6.261, 9.149, 18.643], [9.229, 5.654, 21.629], [4.098, 4.493, 17.255], [4.27, 9.715, 12.623], [9.239, 9.646, 23.205], [9.24, 8.176, 21.821], [9.52, 5.919, 18.155], [0.5, 7.988, 16.591], [2.966, 8.621, 16.597], [0.491, 8.491, 23.642], [4.342, 0.711, 15.616], [10.004, 7.844, 18.361], [1.942, 6.672, 15.751], [7.481, 1.81, 22.104], [5.739, 9.643, 23.205], [7.058, 4.209, 18.879], [4.097, 7.021, 19.834], [5.733, 0.401, 21.622], [7.477, 5.686, 23.582], [7.486, 7.061, 22.109], [3.983, 0.434, 23.578], [2.227, 2.922, 21.824], [9.234, 0.401, 21.618], [2.222, 5.65, 21.626], [2.366, 6.013, 17.63], [2.15, 10.013, 14.465], [0.651, 4.318, 19.696], [3.905, 9.775, 19.013], [0.48, 5.683, 23.586], [2.237, 9.644, 23.21], [7.442, 1.324, 19.979], [9.228, 2.928, 21.816], [3.015, 4.544, 12.171], [3.545, 2.844, 16.158], [5.361, 6.253, 17.673], [6.381, 2.796, 13.582], [0.45, 5.817, 14.704], [7.562, 8.771, 18.42], [6.858, 6.52, 16.07], [2.19, 0.158, 12.305], [5.425, 8.378, 16.026], [5.591, 5.943, 14.3], [2.467, 0.948, 17.117], [3.973, 1.653, 20.04], [3.482, 1.489, 16.331], [8.943, 7.49, 14.755], [4.817, 3.82, 14.423], [7.485, 2.169, 13.9], [9.076, 2.791, 18.422], [7.83, 1.906, 15.259], [0.437, 9.991, 18.308], [2.215, 0.588, 19.399]]}, "structure_after_r2SCAN": {"cell_angstrom": [10.5, 10.5, 29.0], "elements": "Si O Si O O O O O O Si O O Si O O O Si O O O Si O O O Si O O O O O Si O Si Si Si Si Si Si O O O O O Si Si O O O Si O O Si O Si Si O O Si O Si O O O O Si O O O O O Si O O O O Hf O O O O Hf O O Hf O Hf Hf O O O O O Hf O Hf O Hf O Hf Hf Hf O Hf O Hf O Hf O Hf O O Hf O O Hf O Hf O O O O O O Hf Hf Hf Hf O O O O Hf O O O O O O O O O Hf O O B O O O O B Lu Lu O O O O B O Lu B O O O Lu", "tags": "11010110011110111000000011111010111100011100100100101001100110111001000112222112122212121111211211121212221122211211221112111221122222221111221211111111111111111111", "positions_angstrom": [[9.331, 5.886, 14.377], [8.349, 1.587, 12.921], [9.562, 9.841, 6.646], [7.97, 9.869, 14.504], [8.583, 8.67, 6.037], [9.93, 3.215, 11.611], [1.747, 2.217, 12.486], [3.155, 3.699, 8.201], [9.185, 4.072, 5.941], [4.33, 6.693, 13.449], [1.02, 9.135, 10.389], [10.139, 0.641, 11.258], [7.474, 8.289, 9.87], [2.905, 9.26, 7.933], [3.571, 8.501, 10.3], [5.764, 3.359, 9.937], [2.549, 9.526, 9.556], [1.441, 1.63, 7.636], [7.373, 2.01, 6.12], [2.531, 6.176, 7.65], [7.741, 3.559, 6.572], [5.068, 5.57, 7.93], [2.299, 7.861, 5.71], [6.284, 1.317, 8.392], [10.046, 9.523, 11.011], [1.268, 2.801, 9.876], [8.793, 9.214, 10.075], [3.305, 5.569, 12.929], [2.804, 0.451, 10.182], [8.574, 0.166, 7.662], [4.772, 8.8, 11.354], [7.752, 3.458, 8.227], [8.56, 0.535, 15.536], [6.943, 2.519, 9.265], [5.13, 4.482, 10.861], [9.058, 1.865, 11.517], [7.122, 0.737, 7.135], [2.515, 6.272, 6.033], [0.587, 4.054, 7.656], [10.143, 0.484, 15.346], [4.047, 3.718, 11.868], [3.985, 5.402, 10.073], [2.121, 0.061, 5.732], [1.067, 1.28, 6.067], [7.49, 6.353, 12.026], [4.037, 5.784, 5.556], [10.129, 0.573, 5.733], [9.742, 8.941, 12.53], [3.575, 5.255, 8.485], [0.416, 9.106, 7.157], [6.283, 5.254, 11.698], [7.108, 8.424, 6.736], [8.726, 5.667, 12.825], [5.492, 5.781, 6.37], [1.964, 9.177, 6.607], [6.158, 9.026, 10.508], [4.913, 7.409, 12.137], [1.657, 3.068, 8.372], [7.347, 8.009, 8.296], [1.037, 3.168, 11.419], [7.813, 6.843, 10.513], [6.373, 9.893, 6.577], [3.259, 7.696, 14.13], [1.714, 4.629, 11.578], [8.518, 8.622, 13.605], [0.985, 2.749, 5.358], [1.237, 5.369, 5.485], [7.967, 1.922, 10.345], [6.233, 7.219, 6.104], [6.572, 4.59, 6.044], [0.334, 4.105, 6.055], [7.33, 7.85, 12.783], [7.922, 8.053, 17.259], [2.163, 8.297, 21.616], [0.4, 3.364, 23.431], [3.912, 7.184, 21.903], [5.658, 5.777, 21.417], [0.658, 7.29, 19.654], [3.804, 4.572, 19.034], [7.416, 0.557, 23.368], [5.764, 5.723, 19.419], [3.908, 3.368, 23.43], [0.406, 0.555, 23.374], [3.906, 1.933, 21.905], [8.377, 5.109, 15.388], [0.412, 7.181, 21.91], [9.208, 0.907, 19.061], [7.404, 3.367, 23.427], [8.562, 9.341, 19.047], [7.335, 6.798, 19.804], [3.409, 5.429, 15.334], [0.356, 1.68, 19.825], [9.154, 4.516, 23.004], [5.654, 1.826, 17.683], [5.476, 0.671, 19.284], [2.15, 0.52, 21.42], [9.139, 4.709, 19.29], [5.877, 4.167, 16.18], [4.425, 8.306, 17.838], [2.154, 4.516, 23.005], [2.034, 5.687, 19.379], [5.656, 3.048, 21.61], [7.192, 2.858, 17.204], [3.904, 5.808, 23.371], [0.402, 1.93, 21.902], [3.918, 8.616, 23.431], [1.183, 10.053, 16.181], [8.194, 0.678, 17.108], [5.657, 4.518, 22.999], [7.412, 8.616, 23.429], [5.662, 8.3, 21.608], [4.124, 9.509, 14.746], [6.213, 9.268, 18.477], [9.155, 5.776, 21.424], [4.002, 4.647, 17.056], [4.334, 9.868, 12.542], [9.165, 9.769, 23.0], [9.165, 8.298, 21.616], [9.442, 6.032, 17.961], [0.473, 8.093, 16.403], [2.943, 8.734, 16.448], [0.417, 8.613, 23.437], [4.28, 0.877, 15.379], [9.943, 7.96, 18.166], [1.917, 6.79, 15.552], [7.407, 1.932, 21.898], [5.665, 9.766, 23.0], [6.992, 4.303, 18.705], [4.013, 7.135, 19.634], [5.659, 0.524, 21.417], [7.403, 5.809, 23.377], [7.412, 7.183, 21.904], [3.908, 0.557, 23.373], [2.153, 3.044, 21.619], [9.16, 0.523, 21.413], [2.148, 5.772, 21.421], [2.305, 6.068, 17.403], [2.121, 10.083, 14.324], [0.582, 4.438, 19.507], [3.842, 9.888, 18.849], [0.406, 5.805, 23.382], [2.163, 9.766, 23.005], [7.368, 1.468, 19.765], [9.154, 3.051, 21.611], [2.975, 4.646, 12.03], [3.473, 2.985, 15.975], [5.295, 6.35, 17.493], [6.378, 2.862, 13.392], [0.442, 5.853, 14.553], [7.513, 8.887, 18.253], [6.857, 6.566, 15.958], [2.203, 0.269, 12.243], [5.414, 8.485, 15.87], [5.603, 6.033, 14.185], [2.432, 1.066, 16.919], [3.918, 1.786, 19.829], [3.424, 1.628, 16.129], [8.921, 7.486, 14.68], [4.819, 3.886, 14.279], [7.448, 2.202, 13.76], [9.022, 2.905, 18.226], [7.756, 1.956, 15.12], [0.399, 10.1, 18.123], [2.154, 0.723, 19.201]]}, "run_times": ["melt and quench of 2 cells with the learned potential PET-MAD, 64 runs (164 atoms): 3,859 to 5,714 s each on 4 vCPUs (AMD EPYC, Intel Xeon).", "r²SCAN relaxation, 127 runs (164 atoms): 118 to 786 s each on 16 vCPUs (AMD EPYC, Intel Xeon).", "HSE06 single point, 4 runs (164 atoms): 453 to 815 s each on 16 vCPUs (AMD EPYC, Intel Xeon)."]}